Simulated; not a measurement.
{"formula": "TiTaO4", "space_group": "Pc", "property": "magnetic ordering temperature, exchange couplings and magnons", "method": {"name": "r²SCAN+U (U = 1.4 eV on Ti) fit to collinear orders' energies, with a classical Monte Carlo", "program": "The DFT code and UppASD 6.0.2", "known_error": "On oxides and fluorides with a U it was mostly too low, and came within a quarter of the measured ordering temperature for 7 of 9 in our first test but only 1 of 11 in a second, where it gave 0.1 to 2 times the measured one, and it was far too high for a ferromagnetic iodide."}, "notes": ["These values belong to the calculated collinear order, which may well not be the real one, and another order would have others.", "The couplings are from the energies of collinear orders, with the relaxed crystal held. 21 runs were made, in cells of up to 24 atoms. The k-meshes have 36 to 72 points.", "The Curie–Weiss temperature is much rougher than an ordering temperature, and can have the wrong sign where couplings compete.", "A coupling's neighbours are the number of such pairs that an atom of its first site has, on average.", "With the same couplings, quantum spins S would have mean-field and Curie–Weiss temperatures (S + 1)/S times as large as these classical ones.", "With a U the couplings and magnons may still be too strong. Classical spins order too low, which can hide that in the temperature.", "The values leave out spin–orbit coupling.", "The remaining notes are on the crystal's structure and ground state.", "r²SCAN+U can choose the wrong magnetic order, or give one to a crystal that really has none.", "A U can give moments to a compound with one d electron that really has none, as it does the metal SrVO₃, and VO₂, whose ions really pair.", "With a U, an order of the d orbitals can distort a crystal far more than it really does."], "caution": "The crystal's structure or ground state is in some doubt; see the notes after the results.", "values": {"curie_temperature_K": 7.3, "mean_field_temperature_K": 18, "curie_weiss_temperature_K": 18, "model_keeps_the_order": true, "magnon_bandwidth_meV": 19, "spin_wave_stiffness_meV_Å2": 9.4, "exchange_stiffness_pJ_per_m": 0.06, "mean_spins_with_what_they_induce_μB": {"Ti": 1.0}, "chief_couplings": [{"pair": "Ti–Ti", "distance_Å": 3.12, "neighbours": 2, "J_meV": 2.05}, {"pair": "Ti–Ti", "distance_Å": 4.6, "neighbours": 2, "J_meV": 0.13}, {"pair": "Ti–Ti", "distance_Å": 4.72, "neighbours": 2, "J_meV": -0.02}, {"pair": "Ti–Ti", "distance_Å": 5.09, "neighbours": 2, "J_meV": -0.02}, {"pair": "Ti–Ti", "distance_Å": 5.65, "neighbours": 2, "J_meV": 0.04}, {"pair": "Ti–Ti", "distance_Å": 5.65, "neighbours": 2, "J_meV": -0.04}, {"pair": "Ti–Ti", "distance_Å": 6.58, "neighbours": 2, "J_meV": 0.15}, {"pair": "Ti–Ti", "distance_Å": 6.92, "neighbours": 2, "J_meV": 0.12}, {"pair": "Ti–Ti", "distance_Å": 7.36, "neighbours": 2, "J_meV": -0.12}]}, "structure": {"cell": {"a": 4.717, "b": 5.646, "c": 5.087, "beta": 90.26}, "sites": [["Ti", "2a", 0, 0.1607, 0], ["Ta", "2a", 0.4985, 0.3247, 0.4963], ["O", "2a", 0.228, 0.1251, 0.6562], ["O", "2a", 0.2728, 0.3814, 0.1671], ["O", "2a", 0.7132, 0.3904, 0.8193], ["O", "2a", 0.7605, 0.111, 0.3436]], "relaxed_in": "r²SCAN+U (U = 1.4 eV on Ti)", "starting_structure": "a calculated one from the Open Quantum Materials Database"}, "ground_state": {"method": "r²SCAN+U", "program": "dft", "energy_above_hull_meV_per_atom": 0, "magnetic_order": "ferromagnetic", "kind_of_order_is_decided_in_this_method": false}, "notes_on_the_results": {"notes": ["They are fitted to E = −Σ J e·e over pairs of unit vectors, so a positive J favours parallel spins. There are 9 couplings, out to 7.4 Å, which take in those of longer bonds. The fit has no separate term for 3 bonds within that reach. The fit misses the energies by 0.02 meV per spin, where those energies span 4.7 meV per spin.", "All of one atom's couplings add up to: Ti +4.59 meV.", "In the model this order is stable against every small turn, so no spiral, canting or other order lies lower.", "The magnons are from linear spin-wave theory without anisotropy. Their stiffness is the geometric mean of three principal values that run from 2.1 to 37 meV Å².", "The remaining notes are on the crystal's structure and ground state.", "The crystal's relaxation began in space group P2/c with 12 atoms in the primitive cell, and didn't keep that symmetry.", "The magnetic order is undecided, since the lowest states are too close to rank with confidence.", "The gap depends on the order: in r²SCAN+U and on the same k-points, another state, with opposed spins and no net moment, has a gap that is 0.20 eV wider."]}, "run_times": {"this_property": ["r²SCAN+U single point, 15 runs (spin-polarised): from 19 s (12 atoms, 72 k-points) to 81 s (24 atoms, 36 k-points) on 4 vCPUs (AMD EPYC), summing to 12 min.", "r²SCAN+U single point, 6 runs (24 atoms, spin-polarised): from 18 s (36 k-points) to 34 s (40 k-points) on 16 vCPUs (AMD EPYC), summing to 2.3 min.", "UppASD, classical Heisenberg Monte Carlo temperature scan with the model's ground state and spin waves (2 spins and 18 couplings per cell, supercells of some thousands of spins): 17 s on 16 vCPUs (Intel Xeon).", "Together these used 91 vCPU-minutes."]}}